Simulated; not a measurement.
{"formula": "Y5O4(TeO3)2Cl3", "space_group": "C2/m", "property": "electric field gradients and quadrupole couplings", "method": {"name": "r²SCAN", "program": "dft", "known_error": "In our tests on 74 crystals, 83 quadrupole couplings of various elements lay typically 10% from the measured ones, and within 25% four times in five, though small ones can be far off."}, "notes": ["The gradients are for atoms at rest. Vzz is the tensor's principal value of largest size. A coupling is the size of eQVzz/h, for the isotope's tabulated quadrupole moment Q (Stone, IAEA, INDC(NDS)-0833, 2021). A site's number counts its element's sites in the structure's order.", "Spin–orbit coupling is left out, which can move the gradients at and beside Te. In our tests it moved some heavy elements' by next to nothing, and Bi's in Bi₂Se₃ by over half.", "The remaining notes are on the crystal's structure and ground state.", "The gap in r²SCAN is typically 20 to 30% too narrow, by our tests."], "caution": "Some of these results are doubtful; see the notes after them.", "values": {"sites": {"Y1": {"Vzz_1e21_V_per_m2": 11.0, "asymmetry": 0.84}, "Y2": {"Vzz_1e21_V_per_m2": 5.1, "asymmetry": 0.67}, "Y3": {"Vzz_1e21_V_per_m2": -9.48, "asymmetry": 0.17}, "Te": {"Vzz_1e21_V_per_m2": -49.3, "asymmetry": 0.17}, "Cl1": {"Vzz_1e21_V_per_m2": 4.56, "asymmetry": 0.67, "Vzz_axis": "towards a neighbouring Y", "isotope": "35Cl", "quadrupole_coupling_size_MHz": 9.02, "highest_NQR_line_MHz": 4.83}, "Cl2": {"Vzz_1e21_V_per_m2": 3.02, "asymmetry": 0.19, "Vzz_axis": "at 38° to its shortest bond (to Y)", "isotope": "35Cl", "quadrupole_coupling_size_MHz": 5.97, "highest_NQR_line_MHz": 3.0}, "O1": {"Vzz_1e21_V_per_m2": 10.1, "asymmetry": 0.12, "isotope": "17O", "quadrupole_coupling_size_MHz": 6.25, "highest_NQR_line_MHz": 1.87}, "O2": {"Vzz_1e21_V_per_m2": 9.77, "asymmetry": 0.1, "isotope": "17O", "quadrupole_coupling_size_MHz": 6.05, "highest_NQR_line_MHz": 1.81}, "O3": {"Vzz_1e21_V_per_m2": -1.06, "asymmetry": 0.74, "isotope": "17O", "quadrupole_coupling_size_MHz": 0.657, "highest_NQR_line_MHz": 0.181}}}, "structure": {"cell": {"a": 12.105, "b": 5.534, "c": 10.001, "beta": 90.47}, "sites": [["Y", "2a", 0, 0, 0], ["Y", "4i", 0.2888, 0, 0.9], ["Y", "4i", 0.4049, 0, 0.2237], ["Te", "4i", 0.0907, 0, 0.3305], ["Cl", "2d", 0, 0.5, 0.5], ["Cl", "4i", 0.1629, 0, 0.657], ["O", "4i", 0.238, 0, 0.293], ["O", "8j", 0.0587, 0.2447, 0.2013], ["O", "8j", 0.1439, 0.2533, 0.9426]], "relaxed_in": "r²SCAN", "starting_structure": "a guess, made by putting other elements into another crystal's structure, and relaxing or resizing it with learned potentials"}, "ground_state": {"method": "r²SCAN", "program": "dft", "energy_above_hull_meV_per_atom": 0, "magnetic_order": "none"}, "notes_on_the_results": {"notes": ["By Löwdin's projections, Cl1's p orbital along the axis of Vzz holds 1.81 electrons, and the two across it 1.90 each on average; Cl2's p orbital along the axis of Vzz holds 1.83 electrons, and the two across it 1.86 each on average. These counts move charge from anions to cations, so they compare only between sites with like neighbours, and to about 0.03 electron. In our tests an imbalance of under 0.2 electron followed the gradient poorly.", "Where the asymmetry is near 1, Vzz's sign and axis say little."]}, "run_times": {"this_property": ["r²SCAN single point with electric field gradients (20 atoms, 108 k-points): 12 s on 16 vCPUs (Intel Xeon).", "r²SCAN single point (20 atoms, 108 k-points): 17 s on 16 vCPUs (Intel Xeon).", "Together these used 7.7 vCPU-minutes."]}}